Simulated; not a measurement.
{"formula": "LiFeP2O7", "space_group": "P2_1", "property": "magnetocrystalline anisotropy and orbital moments", "method": {"name": "r²SCAN with spin–orbit coupling, in the projected form, by second variation, without the spins' canting", "program": "dft", "known_error": "On insulators with first-row d³ or high-spin d⁵ ions in our tests, it missed the measured anisotropy by up to 0.35 meV per magnetic atom. On eight of those in the DFT code, second variation missed by up to 0.13 meV, which was half of that crystal's measured value, and gave the wrong sign for one with a tiny anisotropy. r²SCAN has no unique form for spins that can tilt. On 60 random magnets with small cells, in the DFT code but with older PAW data and coarser k-meshes, the spin–orbit part in its multicollinear form, which we trust less, differed from the projected form's by a median of 21%, and had the other sign for 6."}, "notes": ["The anisotropy is for 0 K, and includes the dipolar energy. We haven't tested the orbital moments against measurements.", "An element's sites are numbered as they come in the structure.", "The remaining notes are on the crystal's structure and ground state.", "In our tests on oxides, the gap in r²SCAN with a U missed measured ones by 0.5 eV on average, and was about as often too wide as too narrow.", "r²SCAN+U can choose the wrong magnetic order, or give one to a crystal that really has none."], "caution": "Some of these results are doubtful; see the notes after them.", "values": {"anisotropy_constant_MJ_per_m3": 0.031, "anisotropy_energy_meV_per_magnetic_atom": 0.025, "easy_axis": "[1 0 0.20]", "hard_axis": "[0.06 0 1]", "direction_is_clear_of_the_known_error": false, "orbital_moments_μB": {"spins along [1 0 0.20]": {"Fe": 0.013}, "spins along b": {"Fe": 0.014}}}, "structure": {"cell": {"a": 4.838, "b": 8.106, "c": 6.977, "beta": 109.28}, "sites": [["Li", "2a", 0.1768, 0, 0.1671], ["Fe", "2a", 0.2186, 0.3613, 0.2342], ["P", "2a", 0.2075, 0.0768, 0.5824], ["P", "2a", 0.4019, 0.6809, 0.0235], ["O", "2a", 0.0619, 0.5375, 0.3628], ["O", "2a", 0.134, 0.1648, 0.3792], ["O", "2a", 0.1902, 0.8253, 0.9807], ["O", "2a", 0.2458, 0.516, 0.0115], ["O", "2a", 0.3923, 0.9244, 0.5853], ["O", "2a", 0.3996, 0.2088, 0.7438], ["O", "2a", 0.3962, 0.1801, 0.1029]], "relaxed_in": "r²SCAN+U (U = 2.5 eV on Fe)", "starting_structure": "a measured one from the Crystallography Open Database"}, "measured": ["The measured direction of the moments is mainly along the 4.8 Å axis, by neutron scattering, on a powder (quoted by Liang et al., arXiv:1208.6182, 2012).", "A measured direction is that of the real order, which may not be the calculated one, and can change with temperature."], "ground_state": {"method": "r²SCAN+U", "program": "dft", "energy_above_hull_meV_per_atom": 0, "magnetic_order": "antiferromagnetic"}, "notes_on_the_results": {"notes": ["In the calculated order, spins are parallel out to 4.84 Å, and opposed in all of the Fe–Fe pairs at 5.20 Å and in all at 5.56 Å. The real crystal's pattern can be another.", "Spin–orbit coupling is added to the collinear state by second variation. In r²SCAN the spin moments within atomic spheres are Fe ±3.97, O1 ±0.09, O2 ±0.06, O3 ±0.05, O4 ±0.07, O5 ±0.10, O7 ±0.06 μB. This calculation leaves out the U, so its moments and gap differ from the ground state's. Without spin–orbit coupling, and on a rough k-mesh, the gap is about 2.3 eV.", "The easiest direction comes out as [1 0 0.20]. Spins along b cost 0.0252 meV per magnetic atom more, and along [0.06 0 1], the hardest, 0.0286. The barrier between the first two is K = 0.0312 MJ/m³. K is less than semilocal functionals usually miss by in an insulator, so which direction is easier isn't settled.", "In meV per magnetic atom, the energy along b less that along [1 0 0.20] is made of −0.019 from spin–orbit coupling in second variation and +0.045 from the dipolar fields between the atoms (without a sample's shape). Half the change in each element's spin–orbit energy is Li +0.000, Fe −0.012, P −0.001, O −0.005. That splits what two elements cause together equally between them, and would add up to the first part if second order were exact.", "Orbital moments are means over a site's atoms, projected on orthogonalised (Löwdin) atomic orbitals, in second variation, and positive where parallel to the atom's spin.", "The dipolar part is summed over the spin density of the run without spin–orbit coupling. It leaves out each atom's field on itself, taking an atom to be all the points that lie nearest to it. With touching spheres as the atoms, it would be +0.046 meV per magnetic atom, in place of +0.045.", "In its projected form, r²SCAN sees the spin density only along the direction that is being tested, so a tilt of the spins away from that direction has no exchange field. Symmetry lets the spins cant when they lie along some of these directions. The projected form leaves out the energy of that canting, which can exceed the whole anisotropy, and reverse its sign. Second variation in the multicollinear form, which includes canting but can also give an ion a false anisotropy, above all one of spin ½, would make the whole energy along b less that along [1 0 0.20] +0.0286 meV per magnetic atom, in place of +0.0252.", "The finest k-mesh has 320 points, with a smearing of 0.05 eV. The directions are compared by their free energies at that smearing. The PAW data and the cutoff, of 594 eV, are the defaults of the DFT code."]}, "run_times": {"this_property": ["r²SCAN single point (22 atoms, 40 k-points, spin-polarised): 95 s on 4 vCPUs (Intel Xeon).", "NumPy and SciPy, dipolar sum over the spin density: 41 s on 4 vCPUs (Intel Xeon).", "r²SCAN single point with force-theorem magnetic anisotropy, continued from the converged state, 3 runs (22 atoms, 40 k-points, spin-polarised): from 3.4 min to 16 min (320-point k-mesh for the non-self-consistent bands) on 4 vCPUs (Intel Xeon), summing to 34 min.", "Together these used 2.4 vCPU-hours."]}}